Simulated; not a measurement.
{"formula": "RbEu2F8", "space_group": "C2/m", "property": "phonon spectrum", "method": {"name": "harmonic phonons by finite displacements in r²SCAN", "program": "The DFT code for the forces and phonopy 4.13 for the interpolation, with our own scripts for the force constants and sums", "known_error": "In our tests on crystals that r²SCAN makes magnetic metals, the highest optical frequency at Γ, without any longitudinal shift, was typically 4% from the measured one and at worst 19% (12 crystals), but it gave a stable ferromagnet (hcp Co) a large imaginary mode in two programs."}, "notes": ["The force constants are from frozen waves at 6 distinct wavevectors, on a superlattice that is at least 8 Å across. The softest waves were calculated again with more k-points.", "The electrons are smeared by 0.15 eV, which weakens any anomaly that comes from the Fermi surface.", "The sums over the modes are given whether or not the crystal survives to each temperature, and leave out anharmonicity, thermal expansion, the electrons' part and the spins' part.", "The k-points can move a metal's low modes far: in our tests a denser mesh raised one by half in one metal, and made a large imaginary one real in another.", "An instability that the Fermi surface causes between the calculated wavevectors could be missed, as could a weak one to a uniform strain.", "The Debye temperature is that of a Debye spectrum with the same mean frequency, and can lie far from the usual one, which rests on the sound waves.", "Wavevectors q are in the reciprocal axes of the conventional cell. After ≡ comes the shortest equivalent one.", "The remaining notes are on the crystal's structure and ground state.", "r²SCAN can make the volume of a compound of divalent Eu 5% too small. It also binds trivalent Eu too weakly, by about 0.6 eV for each Eu atom beyond its usual error, in our test against measurement.", "r²SCAN can choose the wrong magnetic order in a metal."], "caution": "Some of these results are doubtful; see the notes after them.", "values": {"has_imaginary_modes": false, "highest_frequency_cm-1": 422, "optical_frequencies_at_gamma_cm-1": [76, 77, 92, 94, 95, 130, 134, 143, 152, 163, 176, 203, 204, 207, 218, 238, 242, 261, 267, 268, 306, 312, 316, 317, 343, 360, 369, 380, 381, 397], "frequencies_at_zone_boundary_cm-1": {"q = (1, 0, 0) ≡ (0, 1, 0)": [39, 50, 63, 67, 74, 79, 98, 102, 120, 137, 140, 151, 162, 192, 198, 200, 206, 210, 215, 236, 264, 274, 296, 298, 303, 316, 337, 352, 361, 362, 372, 380, 398], "q = (1/2, 1/2, 0)": [45, 55, 59, 73, 78, 81, 98, 111, 118, 128, 138, 169, 169, 180, 189, 198, 206, 217, 232, 250, 253, 264, 279, 283, 291, 332, 340, 347, 355, 359, 378, 384, 392], "q = (0, 0, 1/2)": [56, 58, 78, 84, 84, 88, 110, 116, 136, 148, 156, 162, 173, 174, 188, 189, 214, 230, 238, 260, 266, 281, 303, 304, 310, 319, 322, 326, 354, 365, 381, 386, 422], "q = (1, 0, 1/2) ≡ (0, 1, 1/2)": [62, 67, 80, 80, 83, 92, 102, 125, 133, 144, 147, 147, 155, 161, 171, 212, 229, 243, 246, 247, 277, 286, 286, 294, 316, 319, 323, 325, 365, 366, 378, 393, 411], "q = (1/2, 1/2, 1/2)": [65, 74, 79, 87, 88, 105, 114, 120, 122, 126, 144, 154, 165, 174, 194, 205, 212, 246, 250, 254, 255, 270, 285, 295, 307, 310, 327, 333, 366, 373, 373, 397, 407]}, "dispersion_cm-1": {"(ζ, 0, 0)": {"ζ = 0": [0, 0, 0, 76, 77, 92, 94, 95, 130, 134, 143, 152, 163, 176, 203, 204, 207, 218, 238, 242, 261, 267, 268, 306, 312, 316, 317, 343, 360, 369, 380, 381, 397], "ζ = 1/2*": [43, 47, 60, 72, 79, 88, 101, 106, 114, 134, 137, 159, 180, 181, 191, 195, 208, 215, 234, 241, 257, 263, 281, 288, 289, 332, 341, 343, 357, 358, 380, 380, 394], "ζ = 1": [39, 50, 63, 67, 74, 79, 98, 102, 120, 137, 140, 151, 162, 192, 198, 200, 206, 210, 215, 236, 264, 274, 296, 298, 303, 316, 337, 352, 361, 362, 372, 380, 398]}, "(0, ζ, 0)": {"ζ = 0": [0, 0, 0, 76, 77, 92, 94, 95, 130, 134, 143, 152, 163, 176, 203, 204, 207, 218, 238, 242, 261, 267, 268, 306, 312, 316, 317, 343, 360, 369, 380, 381, 397], "ζ = 1/2*": [23, 31, 60, 73, 73, 85, 86, 99, 134, 137, 140, 142, 173, 178, 198, 203, 205, 217, 230, 234, 265, 271, 280, 300, 308, 315, 328, 348, 361, 370, 371, 384, 396], "ζ = 1": [39, 50, 63, 67, 74, 79, 98, 102, 120, 137, 140, 151, 162, 192, 198, 200, 206, 210, 215, 236, 264, 274, 296, 298, 303, 316, 337, 352, 361, 362, 372, 380, 398]}, "(0, 0, ζ)": {"ζ = 0": [0, 0, 0, 76, 77, 92, 94, 95, 130, 134, 143, 152, 163, 176, 203, 204, 207, 218, 238, 242, 261, 267, 268, 306, 312, 316, 317, 343, 360, 369, 380, 381, 397], "ζ = 1/4*": [26, 36, 74, 87, 88, 91, 96, 123, 130, 138, 148, 151, 165, 168, 194, 199, 212, 222, 241, 260, 260, 275, 282, 308, 309, 313, 322, 332, 355, 372, 375, 391, 407], "ζ = 1/2": [56, 58, 78, 84, 84, 88, 110, 116, 136, 148, 156, 162, 173, 174, 188, 189, 214, 230, 238, 260, 266, 281, 303, 304, 310, 319, 322, 326, 354, 365, 381, 386, 422]}}, "density_of_states": {"bin_width_cm-1": 25, "percent_of_modes": [0, 2, 7, 10, 6, 8, 7, 5, 7, 7, 7, 7, 6, 6, 6, 8, 1]}, "mean_frequency_cm-1": 217, "mean_frequency_by_element_cm-1": {"Rb": 82, "Eu": 146, "F": 252}, "debye_temperature_of_the_mean_frequency_K": 416, "widest_gap_cm-1": 0, "zero_point_energy_meV_per_atom": 40.4, "vibrational_free_energy_meV_per_atom": {"50 K": 40, "100 K": 37, "200 K": 21, "298 K": -4, "600 K": -123, "1000 K": -340}, "vibrational_entropy_J_per_K_mol_atoms": {"50 K": 2.9, "100 K": 9.0, "200 K": 20.5, "298 K": 29.0, "600 K": 45.4, "1000 K": 58.0}, "isochoric_heat_capacity_J_per_K_mol_atoms": {"50 K": 5.6, "100 K": 12.7, "200 K": 19.9, "298 K": 22.4, "600 K": 24.3, "1000 K": 24.7}, "isochoric_specific_heat_at_298_K_J_per_g_K": 0.455, "mean_on_site_force_constant_N_per_m": {"Rb": 36, "Eu": 251, "F": 81}, "rms_displacement_along_one_axis_at_298_K_Å": null, "rms_displacement_along_one_axis_at_0_K_Å": null, "rms_displacement_by_axis_at_298_K_Å": null}, "structure": {"cell": {"a": 6.965, "b": 10.933, "c": 4.371, "beta": 97.29}, "sites": [["Rb", "2a", 0, 0, 0], ["Eu", "4h", 0, 0.3263, 0.5], ["F", "4g", 0, 0.2732, 0], ["F", "4i", 0.4025, 0, 0.2413], ["F", "8j", 0.1895, 0.1473, 0.5642]], "relaxed_in": "r²SCAN", "starting_structure": "a guess, made by putting other elements into another crystal's structure, and relaxing or resizing it with learned potentials"}, "ground_state": {"method": "r²SCAN", "program": "dft", "energy_above_hull_meV_per_atom": 1, "magnetic_order": "antiferromagnetic"}, "notes_on_the_results": {"notes": ["No mode is imaginary at the wavevectors that were calculated. Between them the interpolation dips to 9i cm⁻¹ in a few modes, which is probably its own error.", "The zone's boundary is listed only where a wave doubles the cell. The softest mode there has 63% of its kinetic energy on Eu and 37% on F. F moves furthest.", "The spectrum has no gap wider than 6 cm⁻¹.", "The displacements are unsettled and may be far off, and the sums at 50 to 200 K are less sure than the rest, since they rest on the longest waves, which the interpolation makes too soft.", "It's calculated as a metal, without LO–TO splitting, so if the real crystal has a gap, the top of each band of modes may be too low.", "The forces are those of its calculated antiferromagnetic order at 0 K.", "The dispersion's lines are in the reciprocal axes of the conventional cell, and run from Γ up to the wave that doubles the primitive cell. A point with * is interpolated, which is least sure for the lowest branches, and can make a real mode imaginary. On a superlattice under 10 Å across, a low mode with * can be off by half or more, as one was in our test of HfVGe. Here the interpolation may well make the lowest modes too soft.", "The remaining notes are on the crystal's structure and ground state.", "Its Eu has a moment of about 6 μB, which marks it as trivalent, or nearly so. The real trivalent ion has no moment in its ground state, since its orbital moment, which is left out here, cancels its spin. r²SCAN also puts its one empty majority-spin 4f level at or just above the Fermi level, which closes any real gap or makes it far too narrow.", "Against the structure on which the magnetic orders were first compared, the lowest one's relaxation strains the crystal by up to 1.1%.", "The ground state's Fermi level lies about 0.1 eV below a gap of about 0.5 eV, with 2 holes between them for every 22 atoms. r²SCAN puts europium's filled 4f states too high, which often closes a gap. In that functional the crystal's electrons nearly fill whole bands, so the real one may well be a semiconductor."]}, "run_times": {"this_property": ["r²SCAN single point, 102 runs (spin-polarised): from 48 s (22 atoms, 192 k-points) to 7.0 min (44 atoms, 224 k-points) on 16 vCPUs (Intel Xeon), summing to 4.4 h.", "phonopy, phonon spectrum and thermal properties from given force constants (11 atoms): 2 s on 4 vCPUs (Intel Xeon).", "phonopy, phonon density of states from given force constants (11 atoms): 1 s on 4 vCPUs (Intel Xeon).", "phonopy, phonon dispersion from given force constants (11 atoms): 1 s on 4 vCPUs (Intel Xeon).", "Together these used 70 vCPU-hours."]}}